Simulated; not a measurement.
{"formula": "CoC6O2N6H8", "space_group": "C2/m", "property": "band gap and magnetic moments under pressure", "method": {"name": "r²SCAN+rVV10, from cells of slightly less and more volume with the shape and atoms relaxed, at 0 K", "program": "dft", "known_error": "In our tests of r²SCAN on nine mostly stiff crystals without moments, the gap's dE/d ln V was on average 1.0 eV from the measured one and its dE/dP 7 meV per GPa, though a soft crystal's error per GPa can be many times that, and those tests say nothing of a magnet's slopes."}, "notes": ["Its molecules, chains or layers are only weakly bound to one another, so the modulus, and any slope per GPa, is rough.", "The remaining notes are on the crystal's structure and ground state.", "Without a U, the gap in r²SCAN+rVV10 of a compound with moments on an open d shell can be several times too narrow.", "r²SCAN+rVV10 can choose the wrong magnetic order, or give one to a crystal that really has none."], "caution": "Some of these results are doubtful; see the notes after them.", "structure": {"cell": {"a": 11.84, "b": 7.31, "c": 6.358, "beta": 120}, "sites": [["Co", "2a", 0, 0, 0], ["C", "4i", 0.23, 0, 0.8824], ["C", "8j", 0.0838, 0.3456, 0.3516], ["O", "4i", 0.1853, 0, 0.0535], ["N", "4i", 0.3763, 0, 0.5326], ["N", "8j", 0.0533, 0.2012, 0.2634], ["H", "4i", 0.1444, 0, 0.7016], ["H", "4i", 0.2581, 0, 0.222], ["H", "8j", 0.2119, 0.3774, 0.0946]], "relaxed_in": "r²SCAN+rVV10", "starting_structure": "a measured one from the Crystallography Open Database"}, "values": {"gap_slope_with_pressure_meV_per_GPa": -22.2, "gap_slope_with_log_volume_eV": 0.48, "least_direct_gap_slope_with_log_volume_eV": 0.45, "log_moment_slope_with_log_volume": -0.03, "hydrostatic_bulk_modulus_GPa": 21.6}, "ground_state": {"method": "r²SCAN+rVV10", "program": "dft", "energy_above_hull_meV_per_atom": 290, "band_gap_eV": 1.49, "magnetic_order": "ferromagnetic", "kind_of_order_is_decided_in_this_method": false}, "notes_on_the_results": {"notes": ["With 2% less and more volume (steps of 0.02 in ln V), and the shape and atoms relaxed, in the same magnetic order, the pressure changes by +0.47 and −0.40 GPa, which is a bulk modulus of 21.6 GPa. Each 1% of volume changes a by 0.71%, b by 0.08% and c by 0.32%, and the angles too.", "The r²SCAN+rVV10 gap changes by −10 meV when squeezed and by +9 meV when stretched, so dE/d ln V is 0.48 eV and dE/dP is −22.2 meV per GPa.", "The least direct gap changes by −10 meV when squeezed and by +8 meV when stretched, so its dE/d ln V is 0.45 eV and its dE/dP is −20.9 meV per GPa.", "The integral of the spin density's size, which is 0.14 μB per atom, changes by +0.06% when squeezed and by −0.06% when stretched, so d ln m/d ln V is −0.03. The net moment doesn't change.", "Its elastic constants didn't settle whether the structure is mechanically stable, and these results are for it with its symmetry kept.", "A slope of under 1 eV in the volume is within the method's error, so even its sign is unsure.", "The remaining notes are on the crystal's structure and ground state.", "Its volume ends 6% smaller than in the measured structure from which it began. The calculation leaves out thermal and zero-point expansion.", "The magnetic order is undecided, since the lowest states are too close to rank with confidence.", "The gap depends on the order: in r²SCAN+rVV10 and on the same k-points, another state, with opposed spins and no net moment, has a gap that is 0.27 eV wider."]}, "run_times": {"this_property": ["r²SCAN+rVV10 relaxation in a fixed cell, 9 runs (23 atoms, 180 k-points, spin-polarised): from 17 s (1 step) to 90 s (8 steps) on 16 vCPUs (AMD EPYC), summing to 5.7 min.", "r²SCAN+rVV10 single point with band energies, 3 runs (23 atoms, 180 k-points, spin-polarised): from 16 s (bands at 60 k-points) to 20 s (bands at 61 k-points) on 16 vCPUs (AMD EPYC), summing to 54 s.", "Together these used 1.7 vCPU-hours."]}}